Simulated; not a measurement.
{"formula": "Zn(IO3)(OH)", "space_group": "Cc", "property": "Raman spectrum", "method": {"name": "harmonic modes at Γ, from force constants by displacements in r²SCAN+rVV10, and Born charges and Raman tensors by perturbation theory in r²SCAN, with Placzek's formula for a powder's areas at 532 nm and 300 K, off resonance", "program": "The DFT code, with our own scripts for the modes, their symmetries and their areas", "known_error": "In our tests on 40 insulators, half of 110 measured Raman lines were met within 1.4%, and nine in ten within 7%; the line of largest area was the one that is measured strongest in 8 of 10 crystals (whose spectra we took from memory), and no efficiency was set against a measured one."}, "notes": ["Strongest means of largest area. Widths aren't calculated, and a narrow line may stand taller.", "Only a few kinds of bond are examined in naming a mode's motion, so it may also stretch others.", "Polar modes are given at their transverse frequencies, with only the Raman area that is scattered within about 15 cm⁻¹ of those. Their longitudinal and oblique waves scatter at other frequencies, and are left out of the lines, the total and the shares.", "Stability away from Γ wasn't calculated.", "The values leave out spin–orbit coupling.", "The remaining notes are on the crystal's structure and ground state.", "The gap in r²SCAN+rVV10 is typically 20 to 30% too narrow, by our tests."], "structure": {"cell": {"a": 5.522, "b": 11.221, "c": 6.261, "beta": 96.69}, "sites": [["Zn", "4a", 0, 0.0451, 0], ["H", "4a", 0.2035, 0.4356, 0.7538], ["I", "4a", 0.3845, 0.1808, 0.7186], ["O", "4a", 0.1517, 0.343, 0.406], ["O", "4a", 0.1518, 0.1927, 0.9026], ["O", "4a", 0.3267, 0.0278, 0.6291], ["O", "4a", 0.3799, 0.4301, 0.7813]], "relaxed_in": "r²SCAN+rVV10", "starting_structure": "a calculated one from the Materials Project"}, "values": {"lines_allowed_by_symmetry": 39, "strongest_line_cm-1": 801, "strongest_line_percent_of_area": 23, "strongest_line_efficiency_1e-9_per_cm_per_sr": 380, "total_efficiency_1e-9_per_cm_per_sr": 1700, "lines": [{"frequency_cm-1": 32, "symmetry": "A″", "area_percent_of_strongest": null, "kinetic_energy_and_motion": "O 75%, Zn 21%"}, {"frequency_cm-1": 54, "symmetry": "A′", "area_percent_of_strongest": 21, "kinetic_energy_and_motion": "I 63%, O 25%"}, {"frequency_cm-1": 75, "symmetry": "A′", "area_percent_of_strongest": 15, "kinetic_energy_and_motion": "O 81%, Zn 17%"}, {"frequency_cm-1": 82, "symmetry": "A″", "area_percent_of_strongest": 5, "kinetic_energy_and_motion": "Zn 54%, O 32%"}, {"frequency_cm-1": 89, "symmetry": "A″", "area_percent_of_strongest": 13, "kinetic_energy_and_motion": "I 48%, O 34%, Zn 17%"}, {"frequency_cm-1": 107, "symmetry": "A′", "area_percent_of_strongest": 5, "kinetic_energy_and_motion": "O 46%, Zn 44%"}, {"frequency_cm-1": 111, "symmetry": "A′", "area_percent_of_strongest": 4, "kinetic_energy_and_motion": "O 50%, Zn 32%, I 19%"}, {"frequency_cm-1": 122, "symmetry": "A″", "area_percent_of_strongest": 6, "kinetic_energy_and_motion": "I 64%, O 32%"}, {"frequency_cm-1": 131, "symmetry": "A′", "area_percent_of_strongest": 8, "kinetic_energy_and_motion": "Zn 71%, O 17%"}, {"frequency_cm-1": 148, "symmetry": "A″", "area_percent_of_strongest": 2, "kinetic_energy_and_motion": "O 62%, Zn 24%"}, {"frequency_cm-1": 165, "symmetry": "A″", "area_percent_of_strongest": 3, "kinetic_energy_and_motion": "O 52%, Zn 35%"}, {"frequency_cm-1": 175, "symmetry": "A′", "area_percent_of_strongest": 6, "kinetic_energy_and_motion": "O 77%"}, {"frequency_cm-1": 182, "symmetry": "A″", "area_percent_of_strongest": 6, "kinetic_energy_and_motion": "Zn 41%, O 30%, I 28%"}, {"frequency_cm-1": 214, "symmetry": "A′", "area_percent_of_strongest": 32, "kinetic_energy_and_motion": "O 60%, I 27%"}, {"frequency_cm-1": 226, "symmetry": "A″", "area_percent_of_strongest": 13, "kinetic_energy_and_motion": "O 83%"}, {"frequency_cm-1": 248, "symmetry": "A′", "area_percent_of_strongest": 1, "kinetic_energy_and_motion": "O 83%"}, {"frequency_cm-1": 272, "symmetry": "A″", "area_percent_of_strongest": 2, "kinetic_energy_and_motion": "O 63%, Zn 25%"}, {"frequency_cm-1": 302, "symmetry": "A′", "area_percent_of_strongest": 14, "kinetic_energy_and_motion": "O 84%"}, {"frequency_cm-1": 321, "symmetry": "A″", "area_percent_of_strongest": 3, "kinetic_energy_and_motion": "O 88%"}, {"frequency_cm-1": 351, "symmetry": "A′", "area_percent_of_strongest": 5, "kinetic_energy_and_motion": "O 77%, Zn 19%"}, {"frequency_cm-1": 360, "symmetry": "A″", "area_percent_of_strongest": 14, "kinetic_energy_and_motion": "O 86%"}, {"frequency_cm-1": 371, "symmetry": "A′", "area_percent_of_strongest": 9, "kinetic_energy_and_motion": "O 88%"}, {"frequency_cm-1": 387, "symmetry": "A″", "area_percent_of_strongest": 2, "kinetic_energy_and_motion": "O 75%, Zn 21%"}, {"frequency_cm-1": 423, "symmetry": "A′", "area_percent_of_strongest": 11, "kinetic_energy_and_motion": "O 96%"}, {"frequency_cm-1": 431, "symmetry": "A″", "area_percent_of_strongest": 6, "kinetic_energy_and_motion": "O 84%"}, {"frequency_cm-1": 496, "symmetry": "A″", "area_percent_of_strongest": "<1", "kinetic_energy_and_motion": "O 88%; shifts OH groups"}, {"frequency_cm-1": 497, "symmetry": "A′", "area_percent_of_strongest": 2, "kinetic_energy_and_motion": "O 79%; shifts OH groups"}, {"frequency_cm-1": 715, "symmetry": "A′", "area_percent_of_strongest": 37, "kinetic_energy_and_motion": "O 76%; stretches I–O"}, {"frequency_cm-1": 733, "symmetry": "A″", "area_percent_of_strongest": 4, "kinetic_energy_and_motion": "O 56%, H 38%; stretches I–O"}, {"frequency_cm-1": 748, "symmetry": "A′", "area_percent_of_strongest": 10, "kinetic_energy_and_motion": "H 66%, O 29%; turns OH groups"}, {"frequency_cm-1": 762, "symmetry": "A″", "area_percent_of_strongest": 9, "kinetic_energy_and_motion": "O 78%; stretches I–O"}, {"frequency_cm-1": 769, "symmetry": "A″", "area_percent_of_strongest": 2, "kinetic_energy_and_motion": "O 50%, H 41%; stretches I–O"}, {"frequency_cm-1": 774, "symmetry": "A′", "area_percent_of_strongest": 43, "kinetic_energy_and_motion": "O 79%; stretches I–O"}, {"frequency_cm-1": 801, "symmetry": "A′", "area_percent_of_strongest": 100, "kinetic_energy_and_motion": "O 90%; stretches I–O"}, {"frequency_cm-1": 828, "symmetry": "A″", "area_percent_of_strongest": 13, "kinetic_energy_and_motion": "O 87%; stretches I–O"}, {"frequency_cm-1": 916, "symmetry": "A′", "area_percent_of_strongest": "<1", "kinetic_energy_and_motion": "H 92%; turns OH groups"}, {"frequency_cm-1": 952, "symmetry": "A″", "area_percent_of_strongest": "<1", "kinetic_energy_and_motion": "H 86%; turns OH groups"}, {"frequency_cm-1": 3670, "symmetry": "A″", "area_percent_of_strongest": 1, "kinetic_energy_and_motion": "H 94%; stretches O–H"}, {"frequency_cm-1": 3671, "symmetry": "A′", "area_percent_of_strongest": 11, "kinetic_energy_and_motion": "H 94%; stretches O–H"}], "optical_modes_by_where_symmetry_allows_them": {"Raman and infrared": "19A′ + 20A″"}, "mean_electronic_permittivity": 3.34}, "ground_state": {"method": "r²SCAN+rVV10", "program": "dft", "energy_above_hull_meV_per_atom": 56, "magnetic_order": "none"}, "notes_on_the_results": {"notes": ["Its lines under 50 cm⁻¹ aren't counted among the strongest, in the shares or in the efficiencies. They lie close to the laser's own line, and their areas go nearly as the inverse square of an unsure frequency. As calculated, and in percent of the strongest line above 50 cm⁻¹, the area is 4 at 32 cm⁻¹.", "In the vibration at 801 cm⁻¹, with the largest move of an atom taken as 0.1 Å, the first-order changes of length include +0.03 to +0.11 Å for I–O (1.79 to 1.83 Å long, and changing most at 1.79) and −0.08 to 0.00 Å for Zn–O (1.94 to 2.31 Å long, and changing most at 2.31).", "For the three strongest lines above 50 cm⁻¹, the sites with at least 15% of the kinetic energy are: O1 (73%) in the A′ line at 801 cm⁻¹; O3 (65%) in the A′ line at 774 cm⁻¹; O2 (64%) in the A′ line at 715 cm⁻¹. An element's sites are numbered in the structure's order.", "The remaining notes are on the crystal's structure and ground state.", "Another structure of this formula, in space group Cc too but with its atoms arranged differently, lies 6 meV per atom below the crystal."]}, "run_times": {"this_property": ["r²SCAN+rVV10 finite-difference Γ-point phonons with their ground state (14 atoms, 48 k-points): 93 s on 16 vCPUs (AMD EPYC).", "r²SCAN DFPT permittivity and Born charges with their ground state (14 atoms, 48 k-points, further k-points of its own for the field's response): 12 s on 16 vCPUs (AMD EPYC).", "r²SCAN DFPT Raman tensors and χ⁽²⁾ with their ground state (14 atoms, 3×3×3 k-mesh, 4×4×4 k-mesh for the density and further k-points of its own for the field's response): 49 s on 16 vCPUs (AMD EPYC).", "Together these used 41 vCPU-minutes."]}}